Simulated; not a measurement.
{"formula": "Sr2CuAgP2", "space_group": "P-6m2", "property": "spin–orbit splittings at the band edges", "method": {"name": "r²SCAN with spin–orbit coupling", "program": "dft", "known_error": "In our tests on 11 semiconductors with no atom heavier than tellurium, r²SCAN's split-off energies were typically 5% under the measured ones (in Carrier and Wei, arXiv:cond-mat/0403409), while its gaps are usually too narrow, and its spin splittings have had only one test against measurement (Sakano et al., arXiv:1205.3005)."}, "notes": ["The bands, and so the gap, were made self-consistent with spin–orbit coupling, with no atom moved.", "Coordinates of k are in the reciprocal axes of the conventional cell."], "caution": "The crystal's structure or ground state is in some doubt; see the notes after the results.", "values": {"r²SCAN_gap_without_the_coupling_eV": 0.25, "r²SCAN_gap_with_the_coupling_eV": 0.23, "valence_top_at": "Γ", "conduction_bottom_at": "near k = (0.5, 0, 0.17)", "valence_spin_splitting_meV": 0, "valence_spin_splitting_coefficient_α_eV_Å": "under 0.05", "conduction_spin_splitting_meV": 7, "conduction_spin_splitting_coefficient_α_eV_Å": "under 0.05"}, "structure": {"cell": {"a": 4.272, "c": 8.394}, "sites": [["Sr", "2g", 0, 0, 0.247], ["Cu", "1c", "1/3", "2/3", 0], ["Ag", "1f", "2/3", "1/3", 0.5], ["P", "1d", "1/3", "2/3", 0.5], ["P", "1e", "2/3", "1/3", 0]], "relaxed_in": "r²SCAN", "starting_structure": "a calculated one from the Open Quantum Materials Database"}, "ground_state": {"method": "r²SCAN", "program": "dft", "energy_above_hull_meV_per_atom": 30, "magnetic_order": "none"}, "notes_on_the_results": {"notes": ["Without the coupling, neither edge is a threefold level that lies clear of the other bands, so no split-off energy is given.", "Spins at the valence edge: the band's two branches lie within 1 meV of each other. Near Γ they have no splitting that is linear in k, or one with a coefficient under 0.05 eV Å. The fit gives about 0.006, which is too small to be resolved here.", "Spins at the conduction edge: the band's two branches lie 7.5 meV apart. The edge lies 0.125 Å⁻¹ from M, where time reversal makes them meet, and 5.0 meV lower than the band there. Near M they have no splitting that is linear in k, or one with a coefficient under 0.05 eV Å. The fit gives about 0.032, which is too small to be resolved here.", "The remaining notes are on the crystal's structure and ground state.", "In r²SCAN, a gap as narrow as this crystal's is often half the real one, or less."]}, "run_times": {"this_property": ["r²SCAN+SOC single point with band energies (6 atoms, 196 k-points, with a search for the band edges over many further k-points): 15 s on 16 vCPUs (AMD EPYC)."]}}